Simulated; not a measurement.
{"formula": "LaMg2PtSi", "space_group": "I4mm", "property": "orbital make-up of the electronic states", "method": {"name": "r²SCAN, with Löwdin's projections of the states", "program": "our DFT code", "known_error": "In our tests on 61 crystals, our DFT code and VASP agreed within 0.05 eV on a centre and 1 point on a share nine times in ten, but another choice of orbitals often changes a share by 10 to 60% of itself, and typically moves a centre by 0.1 eV, or by 0.3 for an early metal's d and 0.7 for a metal's p."}, "notes": ["Our DFT code projects the states on free atoms' orbitals, made orthogonal by Löwdin's method, and our own script averages over energy, so counts and shares are approximate.", "A shell's centre is the mean energy of the middle 80% of its filled states, over all its element's atoms, and its marks are the means around their 10% and 90% points. Its count includes its share of the bonds, so a formally empty shell has one too.", "Energies are from the Fermi level, and states are counted down to −12 eV, or −17 for La 5d and Si 3p. A shell may have gaps between its marks, so its centre is a mean and needn't be a level. Weight in a distant band can pull a mark far out, and the centre too.", "Densities of states are of both spins, and are converged to about 5%, except beside narrow peaks and in dips. Those at the Fermi level are averaged over about 0.1 eV, so beside a steep edge they take in its tail.", "The rest of the states lies in shells that aren't named, such as most elements' outer s, or in no orbital, as between the atoms. Most metals' empty p shells aren't projected on, so their neighbours' counts and shares take in part of that weight.", "The d shell of La is wide enough to take in part of the neighbours' states, so its weight in the filled states and at the Fermi level can be too high.", "The f shell of La is empty in the free atom, so its count is mixed in from other states, and its weight in the filled states and at the Fermi level depends much on the projection.", "These states are calculated without spin–orbit coupling, which would split Pt 5d."], "values": {"filled_shells": {"La 5d": {"electrons_per_atom": 2.2, "centre_eV": -2.37, "lower_mark_eV": -6.1, "upper_mark_eV": -0.4}, "La 4f": {"electrons_per_atom": 0.2, "centre_eV": -1.7, "lower_mark_eV": -4.1, "upper_mark_eV": -0.3}, "Pt 5d": {"electrons_per_atom": 9.2, "centre_eV": -3.33, "lower_mark_eV": -4.1, "upper_mark_eV": -2.2}, "Si 3p": {"electrons_per_atom": 3.6, "centre_eV": -2.22, "lower_mark_eV": -4.7, "upper_mark_eV": -0.6}}, "states_at_the_fermi_level_per_eV_per_atom": 0.36, "mean_states_per_eV_per_atom_in_ranges_from_the_fermi_level": {"−1.5 to 0 eV": 0.54, "−0.3 to 0 eV": 0.36, "0 to 0.3 eV": 0.39, "0 to 1.5 eV": 0.45}, "shares_at_the_fermi_level_percent": {"La 5d": 33, "Si 3p": 18, "Pt 5d": 8, "La 4f": 4, "the rest": 37}, "states_at_the_fermi_level_per_eV_per_atom_of_its_element": {"La 5d": 0.6, "La 4f": 0.066, "Pt 5d": 0.15, "Si 3p": 0.32}}, "structure": {"cell": {"a": 4.305, "c": 11.627}, "sites": [["La", "2a", 0, 0, 0], ["Mg", "4b", 0, 0.5, 0.2426], ["Pt", "2a", 0, 0, 0.3825], ["Si", "2a", 0, 0, 0.5906]], "relaxed_in": "r²SCAN", "starting_structure": "a calculated one from the Open Quantum Materials Database"}, "ground_state": {"method": "r²SCAN", "program": "our DFT code", "energy_above_hull_meV_per_atom": 21, "magnetic_order": "none"}, "notes_on_the_results": {"notes": ["Within 1.5 eV of the Fermi level the density of states, per eV and atom and averaged over about 0.1 eV, is highest (0.69) at −1.20 eV. Within 1.5 eV of the Fermi level it is lowest (0.36) at −0.15 eV."]}, "run_times": {"this_property": ["Our DFT code, r²SCAN single point with density of states (5 atoms, 9×9×9 k-mesh, 16×16×16 k-mesh for the density of states): 47 s on 4 vCPUs (AMD EPYC)."]}}